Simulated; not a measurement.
{"series": "Ions by the loss of X from Ga(NMe2)X, in the gas", "what_changes": "the ligand X", "about": "These values are gathered from the members' own records, and the series may have further members that aren't given here. A pair of members is compared in the methods that have both. The methods disagree on it if two put it in opposite orders, each by more than any stated margin, and it's otherwise too close to tell if one is within that margin. Signs are counted likewise. A percentage is null where the mean size is within the margin. Agreement between methods doesn't show that they're right.", "quantities": [{"quantity": "the threshold at 0 K of dissociative attachment, with the electron on what is lost, in eV", "methods_and_checks": ["A threshold is the least energy that an electron has to bring for the parts at rest, with no barrier or resonance calculated, and a negative one means that the step gives out energy. Single points in PySCF, in a triple-zeta basis with diffuse functions (quadruple zeta for CCSD(T)), on ωB97X-D3(BJ) structures, with a shared spin–orbit shift and, unless the value is vertical, zero-point energy. A member may never have been made. Each ion has the lowest form that any start reached. Other isomers weren't searched for, and may lie lower. Thresholds of attachment aren't checked against measurements."], "members": [{"member": "e⁻ + GaH(NMe2) → Ga(NMe2) + H⁻ (X = H)", "ωB97M-V": 0.51, "PBE0-D3(BJ)": 0.72, "r²SCAN-D4": 0.77, "B2GP-PLYP-D3(BJ)": 0.74, "CCSD(T)": 0.58}, {"member": "e⁻ + GaMe(NMe2) → Ga(NMe2) + CH3⁻ (X = Me)", "ωB97M-V": 1.01, "PBE0-D3(BJ)": 1.21, "r²SCAN-D4": 1.23, "B2GP-PLYP-D3(BJ)": 1.11, "CCSD(T)": 1.04}, {"member": "e⁻ + GaCl(NMe2) → Ga(NMe2) + Cl⁻ (X = Cl)", "ωB97M-V": -1.16, "PBE0-D3(BJ)": -0.98, "r²SCAN-D4": -0.91, "B2GP-PLYP-D3(BJ)": -1.05, "CCSD(T)": -1.1}, {"member": "e⁻ + Ga(NMe2)2 → Ga(NMe2) + NMe2⁻ (X = NMe2, dimethylamido)", "ωB97M-V": 0.48, "PBE0-D3(BJ)": 0.6, "r²SCAN-D4": 0.64, "B2GP-PLYP-D3(BJ)": 0.61, "CCSD(T)": 0.59}], "agreement": {"margin": 0.05, "all methods": {"on_each_member's_sign": {"agree": 4, "disagree": 0}, "on_each_pair's_order": {"agree": 5, "disagree": 0, "too_close_to_tell": 1}}, "PBE0-D3(BJ) against ωB97M-V": {"on_each_member's_sign": {"agree": 4, "disagree": 0}, "on_each_pair's_order": {"agree": 5, "disagree": 0, "too_close_to_tell": 1}, "mean_difference": 0.177, "mean_absolute_difference_as_percent_of_the_mean_size": 22.5, "mean_absolute_difference_in_changes_between_members_as_percent_of_their_mean_size": 4.4}, "r²SCAN-D4 against ωB97M-V": {"on_each_member's_sign": {"agree": 4, "disagree": 0}, "on_each_pair's_order": {"agree": 5, "disagree": 0, "too_close_to_tell": 1}, "mean_difference": 0.222, "mean_absolute_difference_as_percent_of_the_mean_size": 28.2, "mean_absolute_difference_in_changes_between_members_as_percent_of_their_mean_size": 5.0}, "B2GP-PLYP-D3(BJ) against ωB97M-V": {"on_each_member's_sign": {"agree": 4, "disagree": 0}, "on_each_pair's_order": {"agree": 5, "disagree": 0, "too_close_to_tell": 1}, "mean_difference": 0.142, "mean_absolute_difference_as_percent_of_the_mean_size": 18.0, "mean_absolute_difference_in_changes_between_members_as_percent_of_their_mean_size": 6.3}, "CCSD(T) against ωB97M-V": {"on_each_member's_sign": {"agree": 4, "disagree": 0}, "on_each_pair's_order": {"agree": 5, "disagree": 0, "too_close_to_tell": 1}, "mean_difference": 0.0675, "mean_absolute_difference_as_percent_of_the_mean_size": 8.5, "mean_absolute_difference_in_changes_between_members_as_percent_of_their_mean_size": 3.8}}}, {"quantity": "the threshold at 0 K of dissociative ionisation, in eV", "methods_and_checks": ["A threshold is the least energy that an electron has to bring for the parts at rest, with no barrier or resonance calculated, and a negative one means that the step gives out energy. Single points in PySCF, in a triple-zeta basis with diffuse functions (quadruple zeta for CCSD(T)), on ωB97X-D3(BJ) structures, with a shared spin–orbit shift and, unless the value is vertical, zero-point energy. A member may never have been made. Each ion has the lowest form that any start reached. Other isomers weren't searched for, and may lie lower. The check that follows covers only the members that are marked as within it. On 16 measured thresholds of dissociative ionisation (of halomethanes, three hydrides and three carbonyls), ωB97M-V is off by a mean of 0.25 eV (2.1%), which passes the limit of 3% that was set beforehand, as do its trends."], "members": [{"member": "e⁻ + GaH(NMe2) → Ga(NMe2)⁺ + H + 2 e⁻ (X = H)", "ωB97M-V": 8.63, "PBE0-D3(BJ)": 8.59, "r²SCAN-D4": 8.78, "B2GP-PLYP-D3(BJ)": 8.68, "CCSD(T)": 8.83}, {"member": "e⁻ + GaMe(NMe2) → Ga(NMe2)⁺ + CH3 + 2 e⁻ (X = Me)", "ωB97M-V": 8.43, "PBE0-D3(BJ)": 8.43, "r²SCAN-D4": 8.43, "B2GP-PLYP-D3(BJ)": 8.49, "CCSD(T)": 8.62}, {"member": "e⁻ + GaCl(NMe2) → Ga(NMe2)⁺ + Cl + 2 e⁻ (X = Cl)", "ωB97M-V": 9.79, "PBE0-D3(BJ)": 9.83, "r²SCAN-D4": 9.99, "B2GP-PLYP-D3(BJ)": 9.89, "CCSD(T)": 9.95}, {"member": "e⁻ + Ga(NMe2)2 → Ga(NMe2)⁺ + NMe2 + 2 e⁻ (X = NMe2, dimethylamido)", "ωB97M-V": 8.32, "PBE0-D3(BJ)": 8.29, "r²SCAN-D4": 8.36, "B2GP-PLYP-D3(BJ)": 8.5, "CCSD(T)": 8.62}], "agreement": {"margin": 0.05, "all methods": {"on_each_member's_sign": {"agree": 4, "disagree": 0}, "on_each_pair's_order": {"agree": 5, "disagree": 0, "too_close_to_tell": 1}}, "PBE0-D3(BJ) against ωB97M-V": {"on_each_member's_sign": {"agree": 4, "disagree": 0}, "on_each_pair's_order": {"agree": 6, "disagree": 0}, "mean_difference": -0.0075, "mean_absolute_difference_as_percent_of_the_mean_size": 0.3, "mean_absolute_difference_in_changes_between_members_as_percent_of_their_mean_size": 5.9}, "r²SCAN-D4 against ωB97M-V": {"on_each_member's_sign": {"agree": 4, "disagree": 0}, "on_each_pair's_order": {"agree": 6, "disagree": 0}, "mean_difference": 0.0975, "mean_absolute_difference_as_percent_of_the_mean_size": 1.1, "mean_absolute_difference_in_changes_between_members_as_percent_of_their_mean_size": 15.4}, "B2GP-PLYP-D3(BJ) against ωB97M-V": {"on_each_member's_sign": {"agree": 4, "disagree": 0}, "on_each_pair's_order": {"agree": 5, "disagree": 0, "too_close_to_tell": 1}, "mean_difference": 0.0975, "mean_absolute_difference_as_percent_of_the_mean_size": 1.1, "mean_absolute_difference_in_changes_between_members_as_percent_of_their_mean_size": 9.3}, "CCSD(T) against ωB97M-V": {"on_each_member's_sign": {"agree": 4, "disagree": 0}, "on_each_pair's_order": {"agree": 5, "disagree": 0, "too_close_to_tell": 1}, "mean_difference": 0.212, "mean_absolute_difference_as_percent_of_the_mean_size": 2.4, "mean_absolute_difference_in_changes_between_members_as_percent_of_their_mean_size": 9.3}}}]}